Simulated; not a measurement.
{"formula": "SrCa3Ga2", "space_group": "Pmc2_1", "property": "Bader charges", "method": {"name": "r²SCAN, with Bader's analysis of the density", "program": "our DFT code", "known_error": "In our tests on over 100 crystals, our DFT code's and VASP's mean charges of an element differed by 0.01 e in the median, and by about 0.3 e at most, in perchlorates, where our DFT code's match a calculation with all the electrons."}, "notes": ["Sites are numbered by element in the order of the structure's list, and are given only where an element's atoms differ by 0.05 e or more.", "A Bader charge is not an oxidation state: in a salt it's usually smaller, and in an alloy it also counts how the atoms share the space.", "Our own script averages the atoms' charges, and gives any maximum of the density on a bond between two like atoms of a non-metal or metalloid to those atoms.", "Electrons between the atoms, as in an electride, count as an atom's unless the density has a maximum there."], "structure": {"cell": {"a": 5.143, "b": 9.604, "c": 7.513}, "sites": [["Sr", "2a", 0, 0.0657, 0], ["Ca", "2a", 0, 0.3246, 0.3709], ["Ca", "2b", 0.5, 0.1858, 0.6811], ["Ca", "2b", 0.5, 0.4337, 0.054], ["Ga", "2a", 0, 0.3654, 0.78], ["Ga", "2b", 0.5, 0.1418, 0.2725]], "relaxed_in": "r²SCAN", "starting_structure": "a calculated one from the Alexandria database"}, "values": {"mean_charges_e": {"Sr": 1.2, "Ca": 1.24, "Ga": -2.46}, "charges_of_unlike_sites_e": {"Ca1": 1.23, "Ca2": 1.22, "Ca3": 1.28}, "mean_basin_volumes_Å3": {"Sr": 23.6, "Ca": 17.8, "Ga": 54.2}}, "ground_state": {"method": "r²SCAN", "program": "our DFT code", "energy_above_hull_meV_per_atom": 33, "magnetic_order": "none"}, "run_times": {"this_property": ["Our DFT code, r²SCAN single point with Bader charges (12 atoms, 240 k-points): 21 s on 16 vCPUs (AMD EPYC)."]}}